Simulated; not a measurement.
{"formula": "AuAsO4", "space_group": "C2/c", "property": "infrared spectrum", "method": {"name": "r²SCAN, from the harmonic vibrations at Γ and the Born charges", "program": "dft", "known_error": "In our tests of r²SCAN on 200 measured infrared and Raman lines of 41 crystals, half of the frequencies were within 1.6% and nine in ten within 7%, soft ones worst, but no intensity was compared with a measurement."}, "notes": ["By symmetry, the optical modes are 7Ag + 8Bg, seen in Raman spectra alone; and 9Au + 9Bu, seen in infrared spectra alone.", "The lines are at their harmonic, transverse frequencies. Stability away from Γ wasn't calculated. Intensities are areas, averaged over directions and for a mole of the formula as it's written. A relative one has the largest as 100, and is null where symmetry forbids the line. Brackets give the direction of the field that is absorbed. Only the main shares of the kinetic energy are given. A line with no motion named may still stretch bonds.", "The values leave out spin–orbit coupling.", "The remaining notes are on the crystal's structure and ground state.", "In our tests on compounds of Rh, Ir, Pd, Pt or Au with oxygen or a halogen, the gap in r²SCAN was typically 30 to 50% narrower than HSE06's, which may itself be too wide."], "caution": "Some of these results are doubtful; see the notes after them.", "structure": {"cell": {"a": 8.031, "b": 5.879, "c": 7.849, "beta": 96.33}, "sites": [["Au", "4c", 0.25, 0.25, 0], ["As", "4e", 0, 0.0658, 0.25], ["O", "8f", 0.0212, 0.2291, 0.0743], ["O", "8f", 0.1808, 0.0861, 0.7826]], "relaxed_in": "r²SCAN", "starting_structure": "a calculated one from the Materials Project"}, "values": {"infrared_active_lines": 18, "strongest_line_cm-1": 757, "its_intensity_km_per_mol": 1046, "total_intensity_km_per_mol": 3642, "highest_polar_longitudinal_frequency_cm-1": 877, "lines": [{"frequency_cm-1": 85, "symmetry": "Bu (⊥ b)", "relative_intensity": 0, "raman_active": false, "kinetic_energy": "Au 82%"}, {"frequency_cm-1": 102, "symmetry": "Au (∥ b)", "relative_intensity": 0, "raman_active": false, "kinetic_energy": "Au 78%"}, {"frequency_cm-1": 117, "symmetry": "Bg", "relative_intensity": null, "raman_active": true, "kinetic_energy": "O 72%, As 28%", "motion": "shifts AsO₄ groups"}, {"frequency_cm-1": 120, "symmetry": "Ag", "relative_intensity": null, "raman_active": true, "kinetic_energy": "As 50%, O 50%", "motion": "shifts AsO₄ groups"}, {"frequency_cm-1": 130, "symmetry": "Au (∥ b)", "relative_intensity": 0, "raman_active": false, "kinetic_energy": "Au 85%"}, {"frequency_cm-1": 176, "symmetry": "Bg", "relative_intensity": null, "raman_active": true, "kinetic_energy": "O 76%, As 24%", "motion": "turns AsO₄ groups"}, {"frequency_cm-1": 210, "symmetry": "Bu (⊥ b)", "relative_intensity": 3, "raman_active": false, "kinetic_energy": "O 85%", "motion": "turns AsO₄ groups"}, {"frequency_cm-1": 213, "symmetry": "Bg", "relative_intensity": null, "raman_active": true, "kinetic_energy": "As 66%, O 34%", "motion": "shifts AsO₄ groups"}, {"frequency_cm-1": 218, "symmetry": "Bu (⊥ b)", "relative_intensity": 0, "raman_active": false, "kinetic_energy": "O 77%", "motion": "turns AsO₄ groups"}, {"frequency_cm-1": 231, "symmetry": "Au (∥ b)", "relative_intensity": 2, "raman_active": false, "kinetic_energy": "Au 46%, O 36%, As 18%"}, {"frequency_cm-1": 236, "symmetry": "Ag", "relative_intensity": null, "raman_active": true, "kinetic_energy": "O 86%", "motion": "bends AsO₄ groups"}, {"frequency_cm-1": 263, "symmetry": "Bu (⊥ b)", "relative_intensity": 2, "raman_active": false, "kinetic_energy": "As 43%, Au 33%, O 24%"}, {"frequency_cm-1": 276, "symmetry": "Au (∥ b)", "relative_intensity": 0, "raman_active": false, "kinetic_energy": "O 92%", "motion": "bends AsO₄ groups"}, {"frequency_cm-1": 279, "symmetry": "Bg", "relative_intensity": null, "raman_active": true, "kinetic_energy": "O 73%, As 27%", "motion": "turns AsO₄ groups"}, {"frequency_cm-1": 293, "symmetry": "Bu (⊥ b)", "relative_intensity": 4, "raman_active": false, "kinetic_energy": "As 45%, Au 29%, O 26%"}, {"frequency_cm-1": 294, "symmetry": "Au (∥ b)", "relative_intensity": 8, "raman_active": false, "kinetic_energy": "O 70%, As 29%", "motion": "bends AsO₄ groups"}, {"frequency_cm-1": 318, "symmetry": "Ag", "relative_intensity": null, "raman_active": true, "kinetic_energy": "O 83%, As 17%", "motion": "bends AsO₄ groups"}, {"frequency_cm-1": 447, "symmetry": "Ag", "relative_intensity": null, "raman_active": true, "kinetic_energy": "O 99%", "motion": "turns AsO₄ groups"}, {"frequency_cm-1": 512, "symmetry": "Au (∥ b)", "relative_intensity": 4, "raman_active": false, "kinetic_energy": "O 85%", "motion": "turns AsO₄ groups"}, {"frequency_cm-1": 529, "symmetry": "Bg", "relative_intensity": null, "raman_active": true, "kinetic_energy": "O 90%", "motion": "bends AsO₄ groups"}, {"frequency_cm-1": 530, "symmetry": "Ag", "relative_intensity": null, "raman_active": true, "kinetic_energy": "O 94%", "motion": "bends AsO₄ groups"}, {"frequency_cm-1": 531, "symmetry": "Bg", "relative_intensity": null, "raman_active": true, "kinetic_energy": "O 87%", "motion": "bends AsO₄ groups"}, {"frequency_cm-1": 545, "symmetry": "Bu (⊥ b)", "relative_intensity": 25, "raman_active": false, "kinetic_energy": "O 85%", "motion": "stretches Au–O"}, {"frequency_cm-1": 582, "symmetry": "Au (∥ b)", "relative_intensity": 0, "raman_active": false, "kinetic_energy": "O 88%", "motion": "bends AsO₄ groups"}, {"frequency_cm-1": 585, "symmetry": "Bu (⊥ b)", "relative_intensity": 43, "raman_active": false, "kinetic_energy": "O 81%", "motion": "bends AsO₄ groups"}, {"frequency_cm-1": 757, "symmetry": "Bu (⊥ b)", "relative_intensity": 100, "raman_active": false, "kinetic_energy": "O 85%", "motion": "stretches As–O antisymmetrically"}, {"frequency_cm-1": 759, "symmetry": "Au (∥ b)", "relative_intensity": 64, "raman_active": false, "kinetic_energy": "O 85%", "motion": "stretches As–O antisymmetrically"}, {"frequency_cm-1": 793, "symmetry": "Bu (⊥ b)", "relative_intensity": 87, "raman_active": false, "kinetic_energy": "O 86%", "motion": "stretches As–O antisymmetrically"}, {"frequency_cm-1": 798, "symmetry": "Ag", "relative_intensity": null, "raman_active": true, "kinetic_energy": "O 93%", "motion": "stretches As–O"}, {"frequency_cm-1": 814, "symmetry": "Au (∥ b)", "relative_intensity": 5, "raman_active": false, "kinetic_energy": "O 98%", "motion": "stretches As–O symmetrically"}, {"frequency_cm-1": 821, "symmetry": "Bg", "relative_intensity": null, "raman_active": true, "kinetic_energy": "O 82%, As 18%", "motion": "stretches As–O antisymmetrically"}, {"frequency_cm-1": 826, "symmetry": "Ag", "relative_intensity": null, "raman_active": true, "kinetic_energy": "O 95%", "motion": "stretches As–O"}, {"frequency_cm-1": 864, "symmetry": "Bg", "relative_intensity": null, "raman_active": true, "kinetic_energy": "O 85%", "motion": "stretches As–O antisymmetrically"}]}, "ground_state": {"method": "r²SCAN", "program": "dft", "energy_above_hull_meV_per_atom": 0, "magnetic_order": "none"}, "notes_on_the_results": {"notes": ["The second strongest line, at 793 cm⁻¹, is 87% as strong as the strongest, so a small error could make them change places.", "The Born charges, as means over directions and each element's atoms, are 2.35 for Au, 4.12 for As and −1.62 for O."]}, "run_times": {"this_property": ["r²SCAN DFPT Γ-point phonons, permittivity and Born charges with their ground state (12 atoms, 96 k-points, further k-points of its own for the field's response): 31 s on 16 vCPUs (AMD EPYC)."]}}